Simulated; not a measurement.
{"formula": "Ag2InSn2", "space_group": "P-1", "property": "relaxed structure and formation energy", "method": {"name": "r²SCAN", "program": "dft", "known_error": "On alloys and other crystals with few anions or none in our tests, it missed measured formation enthalpies by 0.05 eV per atom and volumes by 1.5% on average. Its competing phases and elements may have used any of our builds. Put on one zero, their energies agreed within 0.13 meV per atom in nine of ten, but about one magnetic run in fifty ended in another state."}, "notes": ["The values with spin–orbit coupling rest on a further run, with no atom moved. All the others leave it out.", "The hull is built from a list of measured and predicted phases of these elements, in the same method. Most of those were relaxed by a learned potential and then loosely by DFT, which in a few left the potential's cell as it was.", "In our tests the cohesive energies of 22 transition metals missed by 0.4 eV per atom on average, and a compound carries its elements' errors in proportion.", "The states at the Fermi level are averaged over about 0.1 eV.", "A label such as Ag1 counts that element's sites, in the structure's order.", "The formation energy is relative to fcc Ag, tetragonal In and grey Sn.", "Our list of phases has no other structure of this formula, so none was compared.", "r²SCAN puts grey tin, the reference for Sn, about 0.1 eV per atom too far below white tin, the metal (against the real difference in Mehl et al., arXiv:2010.07168). So a metal's formation energy can be about 0.1 eV too high for each Sn atom, as our fit to measured intermetallics also finds, with a wide scatter. That changes its energy above the hull only where elemental Sn is a competing phase."], "structure": {"cell": {"a": 4.966, "b": 7.447, "c": 7.718, "alpha": 66.83, "beta": 67.31, "gamma": 70.2}, "sites": [["Ag", "2i", 0.2458, 0.4176, 0.0756], ["Ag", "2i", 0.25, 0.0063, 0.3136], ["In", "2i", 0.3413, 0.7906, 0.6892], ["Sn", "2i", 0.171, 0.1687, 0.8986], ["Sn", "2i", 0.2474, 0.605, 0.3541]], "relaxed_in": "r²SCAN", "before_relaxation": {"source": "a calculated one from the Alexandria database", "space_group": "P-1", "cell": {"a": 4.948, "b": 7.472, "c": 7.582, "alpha": 68.23, "beta": 71.05, "gamma": 74.72}, "sites": [["Ag", "2i", 0.2357, 0.4197, 0.0878], ["Ag", "2i", 0.2538, 0.0095, 0.318], ["In", "2i", 0.3134, 0.7742, 0.709], ["Sn", "2i", 0.1834, 0.1671, 0.8858], ["Sn", "2i", 0.2619, 0.6044, 0.3677]]}}, "values": {"formation_energy_eV_per_atom": 0.093, "energy_above_hull_meV_per_atom": 127, "cohesive_energy_eV_per_atom": 2.84, "band_gap_eV": 0.0, "states_at_fermi_level_per_eV_per_atom": 0.3, "unenhanced_sommerfeld_coefficient_mJ_per_K2_per_mol_of_atoms": 0.7, "density_g_per_cm3": 7.99, "volume_Å3_per_atom": 23.62, "magnetic_order": "none", "formation_energy_with_spin_orbit_eV_per_atom": 0.095, "band_gap_with_spin_orbit_eV": 0.0, "states_at_fermi_level_with_spin_orbit_per_eV_per_atom": 0.3, "dimensions_of_bonding": 3, "is_polar": false, "nearest_neighbours_Å": {"Ag–Ag": 2.81, "Ag–In": 2.82, "Ag–Sn": 2.86}, "neighbours": {"Ag1": "3 Ag (1 at 2.81, 1 at 2.82 and 1 at 2.88 Å), 4 Sn at 2.88 to 3.33 Å and 3 In (1 at 2.90, 1 at 3.18 and 1 at 3.31 Å)", "Ag2": "3 In (1 at 2.82, 1 at 2.84 and 1 at 2.90 Å), 3 Sn (1 at 2.86, 1 at 2.88 and 1 at 3.08 Å) and 2 Ag at 2.88 and 2.98 Å", "In": "6 Ag at 2.82 to 3.31 Å and 4 Sn at 3.02 to 3.60 Å", "Sn1": "4 Ag at 2.86 to 3.11 Å, 3 Sn (1 at 3.02, 1 at 3.06 and 1 at 3.37 Å) and 2 In at 3.27 and 3.49 Å", "Sn2": "3 Ag (1 at 2.88, 1 at 2.99 and 1 at 3.33 Å), 4 Sn (2 at 3.02, 1 at 3.37 and 1 at 3.57 Å) and 2 In at 3.02 and 3.60 Å"}, "shortest_distances_of_other_pairs_Å": {"In–In": 3.65}, "lowest_mixture_of_other_formulas": [{"formula": "Ag3In", "space_group": "Pmmn", "share_of_atoms": 0.48, "formation_energy_eV_per_atom": -0.054, "structure_is_by_analogy": true}, {"formula": "Sn", "share_of_atoms": 0.4}, {"formula": "AgIn2", "space_group": "Fm-3m", "share_of_atoms": 0.12, "formation_energy_eV_per_atom": -0.066, "structure_is_by_analogy": true}], "energy_above_that_mixture_meV_per_atom": 127}, "notes_on_the_results": {"notes": ["DFT reaches this structure both by itself and after a learned potential has taken the relaxation's first steps. No distortion of lower symmetry was looked for, except any that an order of spins or orbitals brings, so the crystal may be unstable against one.", "The AgIn₂ in the mixture lies 19 meV per atom below a measured form, which is in space group I4/mcm (COD 1509415).", "No lower state came from starting with parallel spins."]}, "run_times": {"relaxation_and_ground_state": ["The learned potential PET-MAD, first guess at the structure, which DFT may not use (10 atoms): 11 s on 4 vCPUs (AMD EPYC).", "r²SCAN single point, 2 runs (10 atoms, 45 k-points, spin-polarised): 24 to 26 s each on 4 vCPUs (Intel Xeon).", "r²SCAN single point, 4 runs (10 atoms): from 8 s (160 k-points, light settings) to 23 s (420 k-points) on 16 vCPUs (Intel Xeon), summing to 61 s.", "r²SCAN relaxation, 5 runs (10 atoms): from 7 s (72 k-points, 2 steps) to 1.9 min (420 k-points, 10 steps) on 16 vCPUs (Intel Xeon), summing to 4.2 min.", "r²SCAN single point with band energies (10 atoms, 240 k-points, bands at 517 k-points): 44 s on 16 vCPUs (Intel Xeon).", "r²SCAN single point with density of states (10 atoms, 90 k-points, 720-point k-mesh for the density of states): 19 s on 16 vCPUs (Intel Xeon).", "r²SCAN+SOC single point with density of states (10 atoms, 90 k-points, 720-point k-mesh for the density of states): 1.8 min on 16 vCPUs (Intel Xeon).", "Together these used 2.2 vCPU-hours."]}}